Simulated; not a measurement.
{"formula": "Ta3Nb4", "space_group": "I4/mmm", "property": "optical response and colour of a metal", "method": {"name": "r²SCAN", "program": "dft", "known_error": "In our tests on 21 metals, its reflectance near 633 nm missed the measured one by 4 percentage points in the median, but by 19 to 28 in copper, TiN and AuAl₂, and in an earlier test by 38 in VN."}, "notes": ["The spectrum is that of independent particles, without local fields or spin–orbit coupling. The free electrons' damping isn't calculated, but taken as 0.1 eV. The transitions between bands are smeared by 0.1 eV, and their lifetimes, which would smooth peaks and dips, are left out.", "A reflectance is a flat surface's at normal incidence, and the colour is that of its mirror reflection in daylight. They and ε are means over polarisations. The film is free-standing and has that mean ε, and the sunlight is AM1.5G. The sphere is far smaller than the wavelength, and a value for a range is a mean over photon energy. The dip is the lowest clear local minimum from 390 to 750 nm, and its place is only rough.", "The lowest plasmon is taken as the first energy at which ε₁ rises through zero with an ε₂ under 2, or under 5 if that zero is sharp. The strongest peak of energy loss can lie far higher. Over 8 eV ε₁ often grazes zero, so the plasmon can be many eV wide, and another zero could have counted. Its energy hasn't been tested against measurement."], "structure": {"cell": {"a": 3.302, "c": 23.139}, "sites": [["Ta", "2a", 0, 0, 0], ["Ta", "4e", 0, 0, 0.1428], ["Nb", "4e", 0, 0, 0.2853], ["Nb", "4e", 0, 0, 0.4286]], "relaxed_in": "r²SCAN", "starting_structure": "a guess, made by putting other elements into another crystal's structure, and relaxing or resizing it with learned potentials"}, "values": {"unscreened_plasma_energy_of_free_electrons_eV": 8.41, "least_unscreened_plasma_energy_over_polarisations_eV": 8.14, "polarisation_of_plasmon_and_onset": "none, as they are those of the mean ε", "lowest_plasmon_eV": 13.67, "interband_onset_eV": null, "reflectance_percent": {"450 nm": 50, "550 nm": 45, "633 nm": 49, "650 nm": 52}, "permittivity_at_633_nm": {"ε1": -2.3, "ε2": 11}, "dip_in_reflectance": {"wavelength_nm": 570, "reflectance_percent": 45}, "interband_ε2": {"0.5 eV": 12, "0.75 eV": 6.2, "1 eV": 6.8, "1.25 eV": 8.8, "1.5 eV": 9.4, "2 eV": 11, "3 eV": 19, "5 eV": 23}, "plasmonic_quality_−ε1/ε2_at_633_nm": 0.2, "colour_CIELAB": {"L*": 74, "a*": 3, "b*": -4, "C*": 5}, "sunlight_absorbed_by_an_opaque_piece_percent": 31, "daylight_through_a_10_nm_film_percent": 31, "width_of_hyperbolic_range_eV": 0.0, "absorption_of_a_small_sphere_in_water_um2_per_um3": {"400 to 700 nm": 15, "700 to 1350 nm": 4.3}, "mean_interband_ε2_from_800_to_2500_nm": 8.0}, "ground_state": {"method": "r²SCAN", "program": "dft", "energy_above_hull_meV_per_atom": 8, "magnetic_order": "none"}, "notes_on_the_results": {"notes": ["The free electrons' plasma energy is 8.41 eV (8.5 across c and 8.1 along c). The mean ε₁ first rises through zero at 2.06 eV, but with an ε₂ of 12 that is too damped to count as a plasmon. The lowest zero that is sharp, or has little loss, is the plasmon at 13.67 eV.", "Up to 8 eV, the mean ε₂ of the transitions between bands has local peaks of 19 at 3.0 eV and 23 at 5.0 eV. It is already over 1 at 0.3 eV, the lowest energy that is looked at, so no onset is given. A clear window, in which it stays under 1 just above the plasmon, is looked for only where the plasmon lies under 5 eV.", "Between 0.5 and 5 eV, a small sphere of it in water absorbs with its most prominent peak at 3.96 eV, where its cross-section for each volume is 29 μm² per μm³ and ε is 1.0 + 13i. The sphere's plasmon needs ε₁ near −3.5 and a small ε₂."]}, "run_times": {"this_property": ["r²SCAN single point with independent-particle optics (7 atoms, 484 k-points, 73 empty bands): 12 min on 4 vCPUs (AMD EPYC)."]}}